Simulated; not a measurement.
{"formula": "Y3HfFe8", "space_group": "R3m", "property": "orbital make-up of the electronic states", "method": {"name": "r²SCAN, with Löwdin's projections of the states", "program": "our DFT code", "known_error": "In our tests on 61 crystals, our DFT code and VASP agreed within 0.05 eV on a centre and 1 point on a share nine times in ten, but another choice of orbitals often changes a share by 10 to 60% of itself, and typically moves a centre by 0.1 eV, or by 0.3 for an early metal's d and 0.7 for a metal's p."}, "notes": ["Our DFT code projects the states on free atoms' orbitals, made orthogonal by Löwdin's method, and our own script averages over energy, so counts and shares are approximate.", "A shell's centre is the mean energy of the middle 80% of its filled states, over all its element's atoms, and its marks are the means around their 10% and 90% points. Its count includes its share of the bonds, so a formally empty shell has one too.", "Energies are from the Fermi level, and states are counted down to −12 eV, or −17 for Y 4d and Hf 5d. A shell may have gaps between its marks, so its centre is a mean and needn't be a level. Weight in a distant band can pull a mark far out, and the centre too.", "Densities of states are of both spins, and are converged to about 5%, except beside narrow peaks and in dips. Those at the Fermi level are averaged over about 0.1 eV, so beside a steep edge they take in its tail.", "The rest of the states lies in shells that aren't named, such as most elements' outer s, or in no orbital, as between the atoms. Most metals' empty p shells aren't projected on, so their neighbours' counts and shares take in part of that weight.", "The d shell of Y is wide enough to take in part of the neighbours' states, so its weight in the filled states and at the Fermi level can be too high.", "These states are calculated without spin–orbit coupling, which would split Hf 5d.", "The remaining notes are on the crystal's structure and ground state.", "r²SCAN puts the magnetic metals Cr, Fe and Co too low in energy beside many of their compounds, so one that has been made can seem unstable, most of all where that element is among its competing phases.", "r²SCAN can give a metal moments that are too large, or that the real one lacks, and can choose the wrong order."], "structure": {"cell": {"a": 5.138, "c": 25.204}, "sites": [["Y", "3a", 0, 0, 0], ["Y", "3a", 0, 0, 0.1253], ["Y", "3a", 0, 0, 0.5005], ["Hf", "3a", 0, 0, 0.6253], ["Fe", "3a", 0, 0, 0.3123], ["Fe", "3a", 0, 0, 0.8127], ["Fe", "9b", 0.1658, 0.8342, 0.8981], ["Fe", "9b", 0.1685, 0.8315, 0.3937]], "relaxed_in": "r²SCAN", "starting_structure": "a calculated one from the Alexandria database"}, "values": {"filled_shells": {"Y 4d": {"electrons_per_atom": 2.4, "centre_eV": -1.8, "lower_mark_eV": -4.0, "upper_mark_eV": -0.3}, "Hf 5d": {"electrons_per_atom": 3.0, "centre_eV": -1.86, "lower_mark_eV": -3.9, "upper_mark_eV": -0.4}, "Fe 3d": {"electrons_per_atom": 6.8, "centre_eV": -2.05, "lower_mark_eV": -3.6, "upper_mark_eV": -0.5}}, "states_at_the_fermi_level_per_eV_per_atom": 0.62, "mean_states_per_eV_per_atom_in_ranges_from_the_fermi_level": {"−1.5 to 0 eV": 1.45, "−0.3 to 0 eV": 1.19, "0 to 0.3 eV": 0.27, "0 to 1.5 eV": 0.64}, "shares_at_the_fermi_level_percent": {"Fe 3d": 54, "Y 4d": 17, "Hf 5d": 5, "the rest": 25}, "states_at_the_fermi_level_per_eV_per_atom_of_its_element": {"Y 4d": 0.41, "Hf 5d": 0.38, "Fe 3d": 0.5}}, "ground_state": {"method": "r²SCAN", "program": "our DFT code", "energy_above_hull_meV_per_atom": 55, "magnetic_order": "ferrimagnetic"}, "notes_on_the_results": {"notes": ["Within 1.5 eV of the Fermi level the density of states, per eV and atom and averaged over about 0.1 eV, is highest (2.21) at −0.65 eV. It stays above half of that from −1.18 to −0.12 eV. Within 1.5 eV of the Fermi level it is lowest (0.22) at +0.20 eV."]}, "run_times": {"this_property": ["Our DFT code, r²SCAN single point with density of states (12 atoms, 8×8×8 k-mesh, 15×15×15 k-mesh for the density of states, spin-polarised): 3.1 min on 16 vCPUs (AMD EPYC)."]}}